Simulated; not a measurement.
{"formula": "ZrPdPtAl", "space_group": "F-43m", "property": "relaxed structure and formation energy", "method": {"name": "r²SCAN", "program": "dft", "known_error": "On alloys and other crystals with few anions or none in our tests, it missed measured formation enthalpies by 0.05 eV per atom and volumes by 1.5% on average. Its competing phases and elements may have used any of our builds. Put on one zero, their energies agreed within 0.13 meV per atom in nine of ten, but about one magnetic run in fifty ended in another state."}, "notes": ["A learned potential took the relaxation's first steps, and DFT finished it. No distortion of lower symmetry was looked for, except any that an order of spins or orbitals brings, so the crystal may be unstable against one.", "The values with spin–orbit coupling rest on a further run, with no atom moved. All the others leave it out.", "The hull is built from a list of measured and predicted phases of these elements, in the same method. Most of those were relaxed by a learned potential and then loosely by DFT, which in a few left the potential's cell as it was.", "In our tests the cohesive energies of 22 transition metals missed by 0.4 eV per atom on average, and a compound carries its elements' errors in proportion.", "The states at the Fermi level are averaged over about 0.1 eV.", "The formation energy is relative to ω-Zr (lower in r²SCAN than its usual form), fcc Pd (ferromagnetic in r²SCAN, unlike the real metal; the moments lower that metal by about 10 meV per Pd atom), fcc Pt and fcc Al.", "Our list of phases has no other structure of this formula, so none was compared."], "values": {"formation_energy_eV_per_atom": -0.978, "energy_above_hull_meV_per_atom": 88, "cohesive_energy_eV_per_atom": 5.74, "band_gap_eV": 0.0, "states_at_fermi_level_per_eV_per_atom": 0.57, "unenhanced_sommerfeld_coefficient_mJ_per_K2_per_mol_of_atoms": 1.34, "density_g_per_cm3": 10.47, "volume_Å3_per_atom": 16.63, "magnetic_order": "none", "formation_energy_with_spin_orbit_eV_per_atom": -0.968, "band_gap_with_spin_orbit_eV": 0.0, "states_at_fermi_level_with_spin_orbit_per_eV_per_atom": 0.57, "dimensions_of_bonding": 3, "is_polar": false, "nearest_neighbours_Å": {"Pd–Al": 2.79, "Zr–Pd": 2.79, "Zr–Pt": 2.79}, "neighbours": {"Zr": "4 Pd at 2.79 Å, 4 Pt at 2.79 Å and 6 Al at 3.22 Å", "Pd": "4 Al at 2.79 Å, 4 Zr at 2.79 Å and 6 Pt at 3.22 Å", "Pt": "4 Zr at 2.79 Å, 4 Al at 2.79 Å and 6 Pd at 3.22 Å", "Al": "4 Pd at 2.79 Å, 4 Pt at 2.79 Å and 6 Zr at 3.22 Å"}, "lowest_mixture_of_other_formulas": [{"formula": "PdAl", "space_group": "P2_13", "share_of_atoms": 0.5, "formation_energy_eV_per_atom": -0.926, "structure_is_from": "the Materials Project"}, {"formula": "ZrPt", "space_group": "Cmcm", "share_of_atoms": 0.5, "formation_energy_eV_per_atom": -1.207, "structure_is_from": "the Materials Project"}], "energy_above_that_mixture_meV_per_atom": 88}, "structure": {"cell": {"a": 6.432}, "sites": [["Zr", "4a", 0, 0, 0], ["Pd", "4c", 0.25, 0.25, 0.25], ["Pt", "4d", 0.75, 0.75, 0.75], ["Al", "4b", 0.5, 0.5, 0.5]], "relaxed_in": "r²SCAN", "before_relaxation": {"source": "a calculated one from the Open Quantum Materials Database", "space_group": "F-43m", "cell": {"a": 6.473}, "sites": [["Zr", "4a", 0, 0, 0], ["Pd", "4c", 0.25, 0.25, 0.25], ["Pt", "4d", 0.75, 0.75, 0.75], ["Al", "4b", 0.5, 0.5, 0.5]]}}, "notes_on_the_results": {"notes": ["No lower state came from starting with parallel or opposed spins."]}, "run_times": {"relaxation_and_ground_state": ["The learned potential PET-MAD, first guess at the structure, which DFT may not use (4 atoms): 13 s on 4 vCPUs (Intel Xeon).", "r²SCAN single point, 7 runs: from 6 s (4 atoms, 5×5×5 k-mesh, spin-polarised) to 17 s (8 atoms, 256 k-points, spin-polarised, light settings) on 4 vCPUs, summing to 70 s.", "r²SCAN relaxation, 2 runs (4 atoms): 9 s (8×8×8 k-mesh, 4 steps) and 16 s (15×15×15 k-mesh, 2 steps) on 4 vCPUs (Intel Xeon).", "r²SCAN single point with band energies (4 atoms, 9×9×9 k-mesh, bands at 132 k-points): 14 s on 4 vCPUs (Intel Xeon).", "r²SCAN single point with density of states (4 atoms, 13×13×13 k-mesh): 12 s on 4 vCPUs (AMD EPYC).", "r²SCAN+SOC single point with density of states (4 atoms, 13×13×13 k-mesh): 10 s on 16 vCPUs (AMD EPYC).", "Together these used 12 vCPU-minutes."]}}